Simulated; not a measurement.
{"formula": "MgCd2ZnTe4", "space_group": "I-4", "property": "point defect", "of": {"defect": "Tm on Cd's site", "site": ["Cd", "2c", 0, 0.5, 0.25]}, "method": {"name": "r²SCAN+rVV10 supercell at one k-point, searched from several starting structures in PBEsol, corrected for its size, and set against HSE06's band edges, with the 4f electrons of Tm held in the core, as many as Tm³⁺ has", "program": "VASP 6.6.1, with our DFT code for the band edges and the permittivity, and pydefect 0.10.1 for the correction", "known_error": "This sort of defect wasn't checked systematically, but donors' levels deeper than 0.1 eV were 0.4 eV from measured ones on average, and anion vacancies' 0.6 eV; any level at which the 4f shell of Tm gains or loses an electron is missing, and so is any charge that needs one; formation energies were 0.5 eV off for Schottky and Frenkel pairs, nearly all in halides, and a like calculation of neutral oxygen vacancies was 0.8 eV off."}, "notes": ["Charges from +1 to −1 were calculated, in a supercell of 48 atoms whose images lie 11.9 Å apart. There, at one mean-value k-point, away from Γ, VASP relaxed twelve defect structures with PBEsol, and then, with r²SCAN+rVV10, the best at each charge that the defect held. A relaxation stops, often at its first step in the second functional, once it is predicted to gain under 4 meV more in the first or 8 meV in the second, and that gain is counted. One that runs out of steps may have up to 50 meV left. The size correction (after Kumagai and Oba) uses a static permittivity of 9.5 to 9.6 by axis. Of two sites it is on the one that is lowest at a charge of +1, by 0.03 eV in PBEsol. Its other charges were started only there, and on another site its levels may differ.", "The 4f electrons of Tm are held in the core, so any band edge, level or trapping that they would bring is left out.", "The remaining notes are on the crystal's structure and ground state.", "The gap in r²SCAN+rVV10 is typically 20 to 30% too narrow, by our tests.", "With spin–orbit coupling a gap in r²SCAN+rVV10 is usually too narrow, so it needn't be nearer the real one than the gap without."], "caution": "Some of these results are doubtful; see the notes after them.", "structure": {"cell": {"a": 6.387, "c": 12.766}, "sites": [["Mg", "2a", 0, 0, 0], ["Cd", "2b", 0, 0, 0.5], ["Cd", "2c", 0, 0.5, 0.25], ["Zn", "2d", 0, 0.5, 0.75], ["Te", "8g", 0.2345, 0.2593, 0.8711]], "relaxed_in": "r²SCAN+rVV10", "starting_structure": "a calculated one from the Open Quantum Materials Database"}, "values": {"host_band_gap_eV": 2.14, "stable_charges": [1, -1], "further_charges_may_be_stable": true, "transition_levels": [{"charges": "+1/-1", "above_valence_band_eV": 2.11, "below_conduction_band_eV": 0.03}], "formation_energy_with_fermi_level_at_valence_band_top_eV": {"+1": -0.1, "-1": 4.12}, "formation_energy_with_fermi_level_in_mid_gap_eV": 0.97, "growth_for_these_energies": {"favours_the_defect": "most", "chemical_potentials_from_elements_at_0_K_eV": {"Tm": -2.51, "Cd": 0.0}, "in_equilibrium_with": ["the phases into which the crystal would decompose, in its place", "elemental Cd", "solid MgTe from the Materials Project", "solid ZnTe from the Materials Project", "solid Tm₂MgTe₄ (structure by analogy)"]}}, "ground_state": {"method": "r²SCAN+rVV10", "program": "our DFT code", "energy_above_hull_meV_per_atom": 8, "magnetic_order": "none"}, "notes_on_the_results": {"notes": ["Aligned by the mean electrostatic potential, HSE06's valence-band top lies 0.25 eV below r²SCAN+rVV10's, and its conduction-band bottom 0.16 eV above r²SCAN+rVV10's, whose gap is 1.74 eV with the supercell's settings. These values leave out spin–orbit coupling, which narrows the ground state's gap by 0.26 eV. Unless it is said below, a deep level stays put while those edges move, so its depth changes by that edge's shift.", "The level (+1/−1) takes more than one electron at once, but there the charge 0 lies 0.01 eV higher by a hydrogen-like estimate, so near that a negative U isn't shown.", "At a charge of +1, it has 4 Te at 2.91 Å, where Cd had 4 Te at 2.83 Å. At a charge of −1, it has 4 Te at 2.90 to 3.01 Å and 1 Cd at 2.97 Å, where Cd had 4 Te at 2.83 Å, and lies 0.3 Å off the site, and one Cd atom has moved 1.7 Å towards the defect's site.", "These energies put the crystal 8 meV per atom above its competing phases of other formulas, which is within the functional's error, so it is taken as level with them, which narrows the chemical potentials' range or fixes them.", "With the Fermi level less than 0.10 eV above the valence-band top its energy is below zero, so it would form until it had pushed the Fermi level back.", "The level (+1/−1) lies so near the conduction-band bottom that the charge −1 may not be stable. This Tm has its usual valence at a charge of +1, so at −1 the last electrons may be trapped on the host's atoms beside it. Only the nearest neighbours are listed, so longer bonds may be left out."]}, "run_times": {"this_property": ["Our DFT code, r²SCAN single point, 2 runs (8 atoms): 14 s (128 k-points) and 20 s (32 k-points) on 4 vCPUs.", "Our DFT code, r²SCAN single point with band energies (8 atoms, 32 k-points, bands at 49 k-points): 5 s on 16 vCPUs (AMD EPYC).", "Our DFT code, r²SCAN single point with band energies, 2 runs (8 atoms): 6 s (75 k-points, bands at 4 k-points) and 12 s (32 k-points, bands at 13 k-points) on 4 vCPUs.", "Our DFT code, HSE06 single point with band energies (8 atoms, 32 k-points, bands at 1 k-point): 43 s on 16 vCPUs (Intel Xeon).", "Our DFT code, r²SCAN DFPT Γ-point phonons, permittivity and Born charges with their ground state (8 atoms, 75 k-points, 7×7×7 k-mesh for the density and further k-points of its own for the field's response): 3.4 min on 4 vCPUs (Intel Xeon 6975P-C).", "pydefect, finite-size charge corrections, 14 runs: 1 to 2 s each on 4 vCPUs (Intel Xeon), summing to 26 s.", "Its runs, timed or not, include those on the perfect crystal, and any on an element, but not those behind its hull of competing phases."]}}